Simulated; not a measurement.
{"formula": "YCuTe2", "space_group": "P-42_1m", "property": "Bader charges", "method": {"name": "r²SCAN+rVV10, with Bader's analysis of the density", "program": "our DFT code", "known_error": "In our tests on over 100 crystals, our DFT code's and VASP's mean charges of an element differed by 0.01 e in the median, and by about 0.3 e at most, in perchlorates, where our DFT code's match a calculation with all the electrons."}, "notes": ["A Bader charge is not an oxidation state: in a salt it's usually smaller, and in an alloy it also counts how the atoms share the space.", "Our own script averages the atoms' charges, and gives any maximum of the density on a bond between two like atoms of a non-metal or metalloid to those atoms.", "The values leave out spin–orbit coupling.", "The remaining notes are on the crystal's structure and ground state.", "r²SCAN+rVV10 puts Cu's and Ag's filled d levels too high, so such a compound's gap is typically 0.6 to 1.1 eV too narrow, and can close.", "With spin–orbit coupling a gap in r²SCAN+rVV10 is usually too narrow, so it needn't be nearer the real one than the gap without."], "caution": "The crystal's structure or ground state is in some doubt; see the notes after the results.", "values": {"mean_charges_e": {"Y": 1.84, "Cu": 0.24, "Te": -1.04}, "mean_basin_volumes_Å3": {"Y": 15.8, "Cu": 18.1, "Te": 39.2}}, "structure": {"cell": {"a": 6.889, "c": 4.729}, "sites": [["Y", "2c", 0, 0.5, 0.2253], ["Cu", "2a", 0, 0, 0], ["Te", "4e", 0.1996, 0.6996, 0.7391]], "relaxed_in": "r²SCAN+rVV10", "starting_structure": "a calculated one from the Alexandria database"}, "ground_state": {"method": "r²SCAN+rVV10", "program": "our DFT code", "energy_above_hull_meV_per_atom": 110, "magnetic_order": "none"}, "notes_on_the_results": {"notes": ["The remaining notes are on the crystal's structure and ground state.", "Another structure of this formula, one from the Materials Project in space group P2/m, lies 88 meV per atom below the crystal."]}, "run_times": {"this_property": ["Our DFT code, r²SCAN+rVV10 single point with Bader charges (8 atoms, 160 k-points): 36 s on 4 vCPUs (Intel Xeon)."]}}